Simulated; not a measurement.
{"formula": "LiCu2F6", "space_group": "P4_2/mnm", "property": "band gap", "method": {"name": "HSE06, without phonons or spin–orbit coupling", "program": "dft", "known_error": "In our tests on 44 magnetic insulators of 3d metals, HSE06 missed the measured gap, mostly an edge of absorption, by 0.7 eV on average, and was usually too wide."}, "notes": ["Whether the gap is direct is judged in the zone of the magnetic cell, which is twice as large as the crystal's primitive cell and folds its bands.", "HSE06 can hold up moments and open a false gap in a compound of more than divalent copper that is really a metal.", "The remaining notes are on the crystal's structure and ground state.", "r²SCAN can choose the wrong magnetic order, or give one to a crystal that really has none."], "caution": "The crystal's structure or ground state is in some doubt; see the notes after the results.", "structure": {"cell": {"a": 4.625, "c": 8.86}, "sites": [["Li", "2a", 0, 0, 0], ["Cu", "4e", 0, 0, 0.3318], ["F", "4f", 0.3101, 0.3101, 0], ["F", "8j", 0.3022, 0.3022, 0.3264]], "relaxed_in": "r²SCAN", "starting_structure": "a calculated one from the Materials Project"}, "values": {"band_gap_eV": 1.46, "gap_type": "indirect, but nearly direct", "least_direct_gap_eV": 1.47}, "ground_state": {"method": "r²SCAN", "program": "dft", "energy_above_hull_meV_per_atom": 0, "band_gap_eV": 0.36, "magnetic_order": "antiferromagnetic"}, "notes_on_the_results": {"notes": ["The remaining notes are on the crystal's structure and ground state.", "Learned potentials relaxed some other structures of this formula and put them higher, and DFT didn't calculate them, so one may still be lower.", "In its magnetic order, a distortion strains the crystal by up to 1.8% and shifts atoms by up to 0.02 Å, which is averaged out in the structure that is given."]}, "run_times": {"this_property": ["HSE06 single point with band energies (36 atoms, 24 k-points, bands at 9 k-points, spin-polarised): 69 s on 16 vCPUs (AMD EPYC)."]}}